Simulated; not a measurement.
{"film": "amorphous In–Zn oxide (In:Zn = 1:1)", "defect": "an added O₂ molecule", "method": "Plane-wave PAW DFT in our DFT code, at the one k-point (¼, ¼, ¼) and at the film's own fixed lattice. r²SCAN found the structures, with the middle of a smooth cutoff at 330 eV in the searches and then at 540 eV. HSE06, DD-PBE0 and HISS are single points at those structures, at 510 eV. DD-PBE0 has 1/ε∞ = 0.248 of exact exchange, by the film's calculated ε∞, and HISS is a double range-separated hybrid. An even number of electrons was relaxed without spin, and then tested for a lower magnetic state in r²SCAN, but not in the hybrids. \"HSE06, relaxed\" is no single point, but has each structure converged again in HSE06. At each charge DFT relaxed starting structures about the site. Where a first round of those gave a form of the wanted sort, with an even number of electrons, a learned potential proposed more. The lowest form of that sort was taken, which needn't be the lowest in the cell. Where hops were searched, it then settled, step by step, into any lower minimum that it reaches with its charge kept, either over less than 0.2 eV or, if that minimum is no hop away, by a way no higher than its lowest hop. The film wasn't annealed about it. The two added O stay bonded: as a molecule at 0, a superoxide at −1 and a peroxide at −2. Unlike other even forms, the molecule was relaxed with spin, as a triplet, and has to keep at least 1.4 of its spin of 2 on its own atoms. Two separate added O may lie lower, and so may the charge −4, as two oxide ions. The first starts lay within about 3.5 Å of the chosen O, and were followed wherever they relaxed to. No dispersion correction was added, which would lower a molecule's energy in the film. Its turning and rattling are treated as harmonic vibrations, which is crude in a wide void. A formation energy has the Fermi level at the same method's conduction edge, counts O from ½O₂ at rest, and has Kumagai and Oba's correction for a charge's images. A level (q/q′) is the Fermi level at which those charges' lowest forms tie. Unless they say otherwise, levels are counted from the same method's conduction edge in the perfect cell, with its atoms at rest, so a positive one is in the band. The valence edge is that cell's highest filled level, and a level under it means that the holes would rather be in the band. Two charges' forms may lie at different places, and what is calculated from both then includes the energy of that move. A site that has no such form, as one that traps nothing, has no value. Two sites that lead to one form count once. Each quantity is over the sites that have it in all the methods shown, if there are at least four, and a method that lacks over a fifth of its sites isn't shown. Any groups are by the metals about the defect's anion, or for a level or a filling about the O that was taken out.", "film's_making": "The film is modelled by 7 cubic, periodic and stoichiometric cells of 162 atoms, with no surface and no hydrogen of their own. A learned potential cooled each from a melt, at 10 K/ps from 1,900 to 700 K, at no pressure. 5 more of this film's cells were dropped for beginning to crystallise. r²SCAN relaxed the cells to zero pressure, though a cube keeps a shear stress of about 1 GPa, and aged them: it put a vacancy (neutral, and +2) or a proton at each O, or a hydride beside each metal atom, relaxed, undid that and relaxed again, and kept any form that was over 0.04 eV lower with no O–O or metal–metal bond. A wider search can still find lower ones. A sputtered or ALD film isn't made so, and its structure may differ.", "known_errors": {"levels": "At 30 sites of ten such defects in three compositions, r²SCAN's search was repeated with up to twice the starts and other random shakes. Of their 55 forms, 51 kept their energy within 0.05 eV. The other four differed by 0.3 to 0.5 eV (20 to 35% of r²SCAN's mean gap), two each way, so a search can miss a lower form. In cells four times as large, relaxed again in r²SCAN at the lower cutoff and with no new search, 55 formation energies moved by 0.13 eV, and 39 levels by 0.12 (root mean squares; both about 9% of that gap). Those of charged added O, of two holes and of two trapped electrons moved by up to 0.5. At the same structures, 16 r²SCAN levels differed in VASP by 0.04 eV, and 47 formation energies by 0.08 (root mean squares; 3 and 6% of that gap). From each method's conduction edge, 27 two-electron levels of added O, and of N, F or Cl in an O's place, lay on average 0.60 eV higher in r²SCAN than in the RPA with G₀W₀'s edge, and 0.42 higher in HSE06 (20 and 14% of G₀W₀'s gap). DD-PBE0's and HISS's differed from the RPA's by 2 and 4% of it (root mean squares)."}, "lab_check": {"levels": "No energy or level of this defect in an amorphous film was compared with a measurement, so those and their trends with composition are unchecked. We found no sound measured energy of a peroxide of In, Ga or Zn. In crystals, the enthalpies of making Li₂O₂, SrO₂ and BaO₂ from their metals' oxides and O₂ were compared with measured ones, at 298 K and with r²SCAN's harmonic modes. HSE06's were too high by 0.29 eV for each added O (a root mean square; 49% of their size), which misses our bar of 0.2 eV, DD-PBE0's by 49%, HISS's by 41% and r²SCAN's by 27%. HSE06's changes between metals were off by 17% of the measured changes, within our bar of 50%. HSE06's gap of amorphous InGaZnO₄ is 21% under measured ones, and DD-PBE0's and HISS's are 8 to 9% over."}, "density_g/cm³": 6.32, "sites": "7 in 7 cells, each an O that was chosen beside its cell's widest void", "of_which_had_their_hops_searched,_and_so_could_settle_lower": 7, "mean_gap_eV": {"r²SCAN": 0.9, "HSE06": 1.97, "DD-PBE0": 2.64, "HISS": 2.86, "HSE06, relaxed": 2.04}, "sites_with_a_form_from_r²SCAN's_search,_by_charge": {"0": 7, "−1": 7, "−2": 7}, "sites_with_both_even_charges,_by_the_stablest_at_the_conduction_edge": {"r²SCAN": {"−2": 3, "−1": 3, "0": 1}, "HSE06": {"−2": 5, "−1": 2}, "DD-PBE0": {"−2": 7}, "HISS": {"−2": 7}, "HSE06, relaxed": {"−2": 7}}, "the level (0/−2) from the conduction edge, in eV": {"sites": 7, "mean": {"r²SCAN": -0.16, "HSE06": -0.39, "DD-PBE0": -0.69, "HISS": -0.86, "HSE06, relaxed": -0.42}, "standard_deviation": {"r²SCAN": 0.16, "HSE06": 0.19, "DD-PBE0": 0.2, "HISS": 0.25, "HSE06, relaxed": 0.19}, "least": {"r²SCAN": -0.34, "HSE06": -0.66, "DD-PBE0": -0.96, "HISS": -1.26, "HSE06, relaxed": -0.67}, "most": {"r²SCAN": 0.13, "HSE06": -0.06, "DD-PBE0": -0.36, "HISS": -0.52, "HSE06, relaxed": -0.11}}, "the level (0/−1) from the conduction edge, in eV": {"sites": 6, "mean": {"r²SCAN": -0.22, "HSE06": -0.5, "DD-PBE0": -0.8, "HISS": -0.99, "HSE06, relaxed": -0.51}, "standard_deviation": {"r²SCAN": 0.21, "HSE06": 0.3, "DD-PBE0": 0.3, "HISS": 0.38, "HSE06, relaxed": 0.29}, "least": {"r²SCAN": -0.43, "HSE06": -0.84, "DD-PBE0": -1.14, "HISS": -1.52, "HSE06, relaxed": -0.82}, "most": {"r²SCAN": 0.18, "HSE06": 0.06, "DD-PBE0": -0.25, "HISS": -0.33, "HSE06, relaxed": 0.03}}, "the level (−1/−2) from the conduction edge, in eV": {"sites": 6, "mean": {"r²SCAN": -0.08, "HSE06": -0.28, "DD-PBE0": -0.57, "HISS": -0.74, "HSE06, relaxed": -0.32}, "standard_deviation": {"r²SCAN": 0.24, "HSE06": 0.31, "DD-PBE0": 0.31, "HISS": 0.43, "HSE06, relaxed": 0.3}, "least": {"r²SCAN": -0.47, "HSE06": -0.83, "DD-PBE0": -1.13, "HISS": -1.54, "HSE06, relaxed": -0.84}, "most": {"r²SCAN": 0.16, "HSE06": 0.02, "DD-PBE0": -0.28, "HISS": -0.33, "HSE06, relaxed": 0.0}}, "the correlation energy U, which is the second electron's level less the first's, in eV": {"sites": 6, "mean": {"r²SCAN": 0.15, "HSE06": 0.22, "DD-PBE0": 0.23, "HISS": 0.25, "HSE06, relaxed": 0.2}, "standard_deviation": {"r²SCAN": 0.28, "HSE06": 0.44, "DD-PBE0": 0.44, "HISS": 0.61, "HSE06, relaxed": 0.43}, "least": {"r²SCAN": -0.24, "HSE06": -0.34, "DD-PBE0": -0.34, "HISS": -0.56, "HSE06, relaxed": -0.33}, "most": {"r²SCAN": 0.48, "HSE06": 0.81, "DD-PBE0": 0.81, "HISS": 1.0, "HSE06, relaxed": 0.78}}, "the formation energy at charge 0, in eV": {"sites": 7, "mean": {"r²SCAN": 0.86, "HSE06": 1.47, "DD-PBE0": 1.45, "HISS": 1.44, "HSE06, relaxed": 1.42}, "standard_deviation": {"r²SCAN": 0.29, "HSE06": 0.38, "DD-PBE0": 0.38, "HISS": 0.43, "HSE06, relaxed": 0.36}, "least": {"r²SCAN": 0.47, "HSE06": 0.97, "DD-PBE0": 0.96, "HISS": 0.86, "HSE06, relaxed": 0.95}, "most": {"r²SCAN": 1.17, "HSE06": 1.9, "DD-PBE0": 1.89, "HISS": 1.96, "HSE06, relaxed": 1.82}}, "the formation energy at charge −1, in eV": {"sites": 6, "mean": {"r²SCAN": 0.65, "HSE06": 0.98, "DD-PBE0": 0.66, "HISS": 0.46, "HSE06, relaxed": 0.92}, "standard_deviation": {"r²SCAN": 0.26, "HSE06": 0.29, "DD-PBE0": 0.29, "HISS": 0.29, "HSE06, relaxed": 0.28}, "least": {"r²SCAN": 0.21, "HSE06": 0.51, "DD-PBE0": 0.19, "HISS": -0.01, "HSE06, relaxed": 0.45}, "most": {"r²SCAN": 0.94, "HSE06": 1.37, "DD-PBE0": 1.05, "HISS": 0.85, "HSE06, relaxed": 1.29}}, "the formation energy at charge −2, in eV": {"sites": 7, "mean": {"r²SCAN": 0.55, "HSE06": 0.69, "DD-PBE0": 0.08, "HISS": -0.28, "HSE06, relaxed": 0.59}, "standard_deviation": {"r²SCAN": 0.25, "HSE06": 0.19, "DD-PBE0": 0.19, "HISS": 0.2, "HSE06, relaxed": 0.2}, "least": {"r²SCAN": 0.33, "HSE06": 0.53, "DD-PBE0": -0.09, "HISS": -0.69, "HSE06, relaxed": 0.43}, "most": {"r²SCAN": 1.01, "HSE06": 1.03, "DD-PBE0": 0.43, "HISS": -0.07, "HSE06, relaxed": 0.95}}}